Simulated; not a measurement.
{"formula": "NaGeS2", "space_group": "P2/m", "property": "effective masses", "method": {"name": "r²SCAN without spin–orbit coupling or phonons, as the bare bands' conductivity masses, averaged over each edge's carriers at 300 K", "program": "The DFT code and BoltzTraP2 26.3.1", "known_error": "In our tests against HSE06 with spin–orbit coupling, r²SCAN's mean masses were 8% off for the electrons of 12 semiconductors and 13% off for the holes of nine, which were mostly too light."}, "notes": ["A carrier's mass is the harmonic mean over directions.", "The distance to the next band is the least at one k-point, among the states within 0.1 eV of the edge.", "Values are capped at 50 mₑ. A heavier mass is only rough, and the interpolation's noise can make it far too light.", "Coordinates of k are in the reciprocal axes of the conventional cell.", "The remaining notes are on the crystal's structure and ground state.", "The gap in r²SCAN is typically 20 to 30% too narrow, by our tests."], "structure": {"cell": {"a": 6.79, "b": 3.621, "c": 8.381, "beta": 111.91}, "sites": [["Na", "1a", 0, 0, 0], ["Na", "1g", 0.5, 0, 0.5], ["Ge", "2n", 0.0462, 0.5, 0.6549], ["S", "2m", 0.2689, 0, 0.7606], ["S", "2n", 0.2183, 0.5, 0.2632]], "relaxed_in": "r²SCAN", "starting_structure": "a calculated one from the Alexandria database"}, "values": {"electron_mass_mₑ": 0.33, "electron_masses_by_direction_mₑ": {"along b": 0.16, "at 7° from the normal to the bc plane": 0.57, "at 7° from c": 0.87}, "electron_density_of_states_mass_mₑ": 0.41, "effective_density_of_conduction_states_at_300_K_per_cm3": 6.6e+18, "conduction_bottom_at": "zone-boundary point k = (0, 0, 0.5)", "distance_to_the_next_conduction_band_eV": 0.76, "hole_mass_mₑ": 1.0, "hole_masses_by_direction_mₑ": {"along b": 0.36, "along a": 8.0, "normal to the ab plane": "over 50"}, "hole_density_of_states_mass_mₑ": 4.4, "effective_density_of_valence_states_at_300_K_per_cm3": 2.3e+20, "valence_top_at": "Γ", "distance_to_the_next_valence_band_eV": 0.02}, "ground_state": {"method": "r²SCAN", "program": "dft", "energy_above_hull_meV_per_atom": 15, "magnetic_order": "none"}, "notes_on_the_results": {"notes": ["The valence band comes within 0.02 eV of its top at the zone-boundary point k = (0, 0, 0.5) too.", "Holes, whose edge lies at Γ: 0.36 mₑ along b, 7.98 along a and 660 normal to the ab plane, with a harmonic mean of 1.04. Their band comes within 0.02 eV of that edge at the zone-boundary point k = (0, 0, 0.5), where the gap counts as direct. Their density-of-states mass, with all bands and valleys, is 4.37 mₑ. At the edge's own wavevector, the next band lies 0.04 eV lower. Among the states within 0.1 eV of the edge, that vertical distance falls to about 0.02 eV.", "The remaining notes are on the crystal's structure and ground state.", "Another structure of this formula, one built by analogy with a form of LiGeSe₂, in space group P-1, lies 13 meV per atom below the crystal."]}, "run_times": {"this_property": ["r²SCAN single point with band energies (8 atoms, 50 k-points, bands at 84 k-points): 10 s on 4 vCPUs (AMD EPYC).", "r²SCAN single point with band energies, 4 runs (8 atoms, 50 k-points): from 7 s (bands at 195 k-points) to 10 s (bands at 253 k-points) on 16 vCPUs (AMD EPYC), summing to 35 s.", "BoltzTraP2, band interpolation and Boltzmann transport (8 atoms, 4 bands, 508 irreducible k-points): 6 s on 4 vCPUs (AMD EPYC).", "Together these used 10 vCPU-minutes."]}}